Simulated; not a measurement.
{"formula": "NbN", "space_group": "Fm-3m", "property": "thermal expansion", "method": {"name": "harmonic phonons by finite displacements in r²SCAN", "program": "Our DFT code for the forces and phonopy 4.13 for the interpolation, with our own scripts for the force constants and sums", "known_error": "In our tests of r²SCAN, 11 of 136 crystals with a measured structure had an imaginary mode, and in 7 crystals whose lowest mode was at 20i to 73i cm⁻¹, VASP's lay within 9 cm⁻¹ of it."}, "notes": ["The electrons are smeared by 0.15 eV, which weakens any anomaly that comes from the Fermi surface.", "In a metal an imaginary mode can depend on the functional: in our test on a compound without moments, one of about 70i cm⁻¹ in r²SCAN was a real 75 in PBEsol.", "The k-points can move a metal's low modes far: in our tests a denser mesh raised one by half in one metal, and made a large imaginary one real in another.", "The remaining notes are on the crystal's structure and ground state.", "A real form can lie above another if it is made at high pressure or temperature. DFT can also misrank two forms, as r²SCAN puts rutile above anatase, and hcp Co above bcc."], "caution": "The crystal's structure or ground state is in some doubt; see the notes after the results.", "values": {"mean_linear_expansion_at_300_K_1e-6_per_K": null}, "structure": {"cell": {"a": 4.411}, "sites": [["Nb", "4a", 0, 0, 0], ["N", "4b", 0.5, 0.5, 0.5]], "relaxed_in": "r²SCAN", "starting_structure": "a measured one from the Crystallography Open Database"}, "ground_state": {"method": "r²SCAN", "program": "our DFT code", "energy_above_hull_meV_per_atom": 231, "magnetic_order": "none"}, "notes_on_the_results": {"notes": ["No expansion was calculated, since the quasi-harmonic approximation needs every phonon to be real.", "There are imaginary modes at 3 of the 8 wavevectors that were calculated. The lowest calculated mode is 329i cm⁻¹ at X. It has 72% of its kinetic energy on Nb and 28% on N, and moves the atoms mostly along the wavevector. N moves furthest. So the crystal, as calculated, would distort at 0 K.", "The remaining notes are on the crystal's structure and ground state.", "The crystal lies 231 meV per atom above another structure of this formula, one built by analogy with a form of TaN, in space group P-62m.", "Another structure of this formula, one from the Materials Project in space group P-6m2, lies 225 meV per atom below the crystal."]}, "run_times": {"this_property": ["Our DFT code, r²SCAN single point (2 atoms, 24×24×24 k-mesh): 6 s on 4 vCPUs (Intel Xeon).", "Our DFT code, r²SCAN single point, 11 runs: from 32 s (2 atoms, 24×24×24 k-mesh) to 86 s (8 atoms, 3,456 k-points) on 16 vCPUs (AMD EPYC), summing to 11 min.", "phonopy, phonon spectrum and thermal properties from given force constants (2 atoms): 2 s on 4 vCPUs (AMD EPYC).", "phonopy, phonon density of states from given force constants (2 atoms): 2 s on 4 vCPUs (AMD EPYC).", "Together these used 3.0 vCPU-hours."]}}